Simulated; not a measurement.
{"formula": "Rb2LaOsO6", "space_group": "Fm-3m", "property": "a calculation that gave no result", "of": {"calculation": "magnetocrystalline anisotropy", "settings": {"functional": "r2SCAN", "self-consistent": false}}, "method": {"name": "magnetocrystalline anisotropy, for the crystal as relaxed in r²SCAN", "program": "dft"}, "notes": ["The remaining notes are on the crystal's structure and ground state.", "Without a U, r²SCAN can turn an insulating oxide or halide with moments into a metal.", "The magnetic orders were compared without spin–orbit coupling, which is strong on Os, and can change which is lowest.", "r²SCAN can give a metal moments that are too large, or that the real one lacks, and can choose the wrong order."], "caution": "The crystal's structure or ground state is in some doubt; see the notes after the results.", "structure": {"cell": {"a": 8.572}, "sites": [["Rb", "8c", 0.25, 0.25, 0.25], ["La", "4a", 0, 0, 0], ["Os", "4b", 0.5, 0.5, 0.5], ["O", "24e", 0.2803, 0, 0]], "relaxed_in": "r²SCAN", "starting_structure": "a calculated one from the Alexandria database"}, "ground_state": {"method": "r²SCAN", "program": "dft", "energy_above_hull_meV_per_atom": 11, "magnetic_order": "ferromagnetic", "kind_of_order_is_decided_in_this_method": false}, "notes_on_the_results": {"notes": ["No orbital moments are given, since the spins' response to spin–orbit coupling could not be solved. By its cubic symmetry the crystal has no anisotropy of second order.", "The remaining notes are on the crystal's structure and ground state.", "The magnetic order is undecided, since the lowest states are too close to rank with confidence."]}, "run_times": {"this_calculation": ["r²SCAN single point with force-theorem magnetic anisotropy, stopped by an error (10 atoms, 6×6×6 k-mesh, spin-polarised): 9 s on 16 vCPUs (AMD EPYC)."]}}